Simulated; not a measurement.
{"formula": "YPd3O6", "space_group": "Cmmm", "property": "plasma frequency and Fermi velocity", "method": {"name": "r²SCAN", "program": "The DFT code and BoltzTraP2 26.3.1", "known_error": "In our tests on 28 metals, its plasma frequencies missed the measured ones by 13% in the median and were mostly too high, most of all in the magnets Fe and FeSn, at 1.7 and 2.6 times the measured."}, "notes": ["BoltzTraP2 interpolated the bands from 396 irreducible k-points. The sums over the Fermi surface are at 300 K, without spin–orbit coupling. The plasma frequency is Drude's, unscreened. All electrons are taken to have one mean free path λ, which isn't calculated. Correlations that make electrons heavier are left out.", "These are the figures of the magnetic order that is given, and can change much with that order.", "The remaining notes are on the crystal's structure and ground state.", "Without a U, r²SCAN can turn an insulating oxide or halide with moments into a metal.", "r²SCAN can give a metal moments that are too large, or that the real one lacks, and can choose the wrong order."], "caution": "Some of these results are doubtful; see the notes after them.", "structure": {"cell": {"a": 7.048, "b": 10.047, "c": 3.395}, "sites": [["Y", "2a", 0, 0, 0], ["Pd", "2b", 0.5, 0, 0], ["Pd", "4f", 0.25, 0.25, 0.5], ["O", "4j", 0, 0.1537, 0.5], ["O", "8p", 0.2092, 0.3702, 0]], "relaxed_in": "r²SCAN", "starting_structure": "a calculated one from the Alexandria database"}, "values": {"plasma_frequency_eV": 1.75, "rms_fermi_velocity_1e5_m_per_s": 3.17, "resistivity_times_mean_free_path_1e-16_ohm_m2": 58.6, "lowest_plasma_frequency_eV": 0.44, "highest_plasma_frequency_eV": 2.91, "resistivity_times_mean_free_path_along_best_axis_1e-16_ohm_m2": 21.8, "resistivity_times_mean_free_path_along_worst_axis_1e-16_ohm_m2": 595}, "ground_state": {"method": "r²SCAN", "program": "dft", "energy_above_hull_meV_per_atom": 42, "magnetic_order": "antiferromagnetic"}, "notes_on_the_results": {"notes": ["The plasma frequency is 2.91 eV along c, 0.76 along b and 0.44 along a, with a root mean square of 1.75. On their own k-mesh, these sums have 0.14 states per eV and atom at the Fermi level.", "The resistivity times λ is 21.8 × 10⁻¹⁶ Ω m² along c, 270 along b and 595 along a, with a harmonic mean of 58.6.", "Its free electrons move almost only along one direction. Such a metal often opens a gap by a Peierls distortion, which needs a larger cell or less symmetry than the relaxation allows."]}, "run_times": {"this_property": ["r²SCAN single point with band energies, 5 runs (20 atoms, 396 k-points, spin-polarised): from 36 s (bands at 66 k-points) to 60 s (bands at 320 k-points) on 16 vCPUs (AMD EPYC), summing to 4.4 min.", "BoltzTraP2, band interpolation and Boltzmann transport, 3 runs (20 atoms, 10 bands): from 3 s (66 irreducible k-points) to 5 s (396 irreducible k-points) on 4 vCPUs, summing to 11 s.", "Together these used 71 vCPU-minutes."]}}